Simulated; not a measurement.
{"formula": "Sc3Ti3In2", "space_group": "Pm", "property": "orbital make-up of the electronic states", "method": {"name": "r²SCAN, with Löwdin's projections of the states", "program": "our DFT code", "known_error": "In our tests on 61 crystals, our DFT code and VASP agreed within 0.05 eV on a centre and 1 point on a share nine times in ten, but another choice of orbitals often changes a share by 10 to 60% of itself, and typically moves a centre by 0.1 eV, or by 0.3 for an early metal's d and 0.7 for a metal's p."}, "notes": ["Our DFT code projects the states on free atoms' orbitals, made orthogonal by Löwdin's method, and our own script averages over energy, so counts and shares are approximate.", "A shell's centre is the mean energy of the middle 80% of its filled states, over all its element's atoms, and its marks are the means around their 10% and 90% points. Its count includes its share of the bonds, so a formally empty shell has one too.", "Energies are from the Fermi level, and states are counted down to −17 eV. A shell may have gaps between its marks, so its centre is a mean and needn't be a level. Weight in a distant band can pull a mark far out, and the centre too.", "Densities of states are of both spins, and are converged to about 5%, except beside narrow peaks and in dips. Those at the Fermi level are averaged over about 0.1 eV, so beside a steep edge they take in its tail.", "The rest of the states lies in shells that aren't named, such as most elements' outer s, or in no orbital, as between the atoms. Most metals' empty p shells aren't projected on, so their neighbours' counts and shares take in part of that weight.", "The d shell of Sc is wide enough to take in part of the neighbours' states, so its weight in the filled states and at the Fermi level can be too high.", "These states are calculated without spin–orbit coupling, which would split In 5p.", "The remaining notes are on the crystal's structure and ground state.", "r²SCAN can give a metal moments that are too large, or that the real one lacks, and can choose the wrong order."], "values": {"filled_shells": {"Sc 3d": {"electrons_per_atom": 1.9, "centre_eV": -1.32, "lower_mark_eV": -3.7, "upper_mark_eV": -0.4}, "Ti 3d": {"electrons_per_atom": 2.8, "centre_eV": -1.1, "lower_mark_eV": -2.5, "upper_mark_eV": -0.3}, "In 5s": {"electrons_per_atom": 1.2, "centre_eV": -5.98, "lower_mark_eV": -7.1, "upper_mark_eV": -3.5}, "In 5p": {"electrons_per_atom": 2.9, "centre_eV": -1.98, "lower_mark_eV": -3.9, "upper_mark_eV": -0.7}}, "states_at_the_fermi_level_per_eV_per_atom": 0.48, "mean_states_per_eV_per_atom_in_ranges_from_the_fermi_level": {"−1.5 to 0 eV": 1.11, "−0.3 to 0 eV": 0.56, "0 to 0.3 eV": 0.51, "0 to 1.5 eV": 0.99}, "shares_at_the_fermi_level_percent": {"Ti 3d": 46, "Sc 3d": 38, "In 5p": 8, "the rest": 7}, "states_at_the_fermi_level_per_eV_per_atom_of_its_element": {"Sc 3d": 0.49, "Ti 3d": 0.59, "In 5s": 0.004, "In 5p": 0.15}}, "structure": {"cell": {"a": 6.08, "b": 4.982, "c": 6.153, "beta": 116.05}, "sites": [["Sc", "1a", 0, 0, 0], ["Sc", "1a", 0.4927, 0, 0.495], ["Sc", "1b", 0.6805, 0.5, 0.2821], ["Ti", "1a", 0.0001, 0, 0.5107], ["Ti", "1b", 0.1823, 0.5, 0.7863], ["Ti", "1b", 0.6997, 0.5, 0.7835], ["In", "1a", 0.4981, 0, 0.9786], ["In", "1b", 0.1802, 0.5, 0.3061]], "relaxed_in": "r²SCAN", "starting_structure": "a calculated one from the Open Quantum Materials Database"}, "ground_state": {"method": "r²SCAN", "program": "our DFT code", "energy_above_hull_meV_per_atom": 34, "magnetic_order": "ferromagnetic"}, "notes_on_the_results": {"notes": ["Within 1.5 eV of the Fermi level the density of states, per eV and atom and averaged over about 0.1 eV, is highest (1.65) at −1.10 eV. It stays above half of that from −1.73 to −0.43 eV, which reaches beyond those 1.5 eV. Within 1.5 eV of the Fermi level it is lowest (0.48) at the Fermi level."]}, "run_times": {"this_property": ["Our DFT code, r²SCAN single point with density of states (8 atoms, 7×7×7 k-mesh, 1,872-point k-mesh for the density of states, spin-polarised): 3.5 min on 16 vCPUs (Intel Xeon)."]}}